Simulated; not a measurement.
{"formula": "Li2In2SiSe6", "space_group": "Cc", "property": "the gap in a hybrid made for molecules, with unscreened exchange at long range", "method": {"name": "a long-range corrected hybrid, starting from the crystal as relaxed in r²SCAN+rVV10", "program": "dft", "settings": {"hybrid": "LC-wPBE"}, "run_in": "LC-ωPBE", "as_run": ["The DFT code calculated the crystal as relaxed in r²SCAN+rVV10, with no atom moved, in LC-ωPBE, which has no exact exchange at short range and 100% at long range, on PBE."], "in_general": "CAM-B3LYP (Yanai et al., 2004) and LC-ωPBE (Vydrov and Scuseria, 2006) lack a crystal's screening. Spin–orbit coupling and zero-point motion are left out. Allowing for those, in our tests CAM-B3LYP's gaps were 1 to 3 eV too wide in semiconductors and main-group oxides, and LC-ωPBE's 4 to 5, reaching 5 and 7 with partly filled d shells. CAM-B3LYP was within about 1 eV in alkali halides and alkaline-earth fluorides. The DFT code gives the levels and the moments. Our own scripts find the band edges, taking levels between the k-mesh's points from a like hybrid of shorter range."}, "notes": ["The DFT code calculated the crystal as relaxed in r²SCAN+rVV10, with no atom moved, in LC-ωPBE, which has no exact exchange at short range and 100% at long range, on PBE."], "values": {"band_gap_by_LC-ωPBE_in_eV": 7.11}, "structure": {"cell": {"a": 12.67, "b": 7.368, "c": 12.614, "beta": 109.92}, "sites": [["Li", "4a", 0, 0.1016, 0], ["Li", "4a", 0.2102, 0.3007, 0.6654], ["In", "4a", 0.0222, 0.4035, 0.3127], ["In", "4a", 0.3441, 0.0674, 0.0095], ["Si", "4a", 0.2749, 0.2328, 0.2516], ["Se", "4a", 0.0178, 0.2544, 0.4978], ["Se", "4a", 0.1979, 0.2638, 0.0627], ["Se", "4a", 0.2044, 0.0191, 0.8029], ["Se", "4a", 0.2305, 0.4795, 0.335], ["Se", "4a", 0.3959, 0.2364, 0.6222], ["Se", "4a", 0.4635, 0.2485, 0.3021]], "relaxed_in": "r²SCAN+rVV10", "starting_structure": "a measured one from the Crystallography Open Database"}, "notes_on_the_results": {"notes": ["Band gap (LC-ωPBE): 7.11 eV, direct, at Γ. r²SCAN+rVV10's own gap is 1.95 eV, and direct."]}, "run_times": {"this_calculation": ["LC-ωPBE single point (22 atoms, 24 k-points): 2.1 min on 32 vCPUs (AMD EPYC).", "The DFT code, double-range-separated hybrid single point with band energies (22 atoms, 24 k-points, bands at 2 k-points): 3.1 min on 32 vCPUs (AMD EPYC).", "Together these used 2.8 vCPU-hours."]}}